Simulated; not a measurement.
{"formula": "ScTaSi2O8", "space_group": "I-4m2", "property": "effective masses", "method": {"name": "r²SCAN without spin–orbit coupling or phonons, as the bare bands' conductivity masses, averaged over each edge's carriers at 300 K", "program": "The DFT code and BoltzTraP2 26.3.1", "known_error": "In our tests against HSE06 with spin–orbit coupling, r²SCAN's mean masses were 8% off for the electrons of 12 semiconductors and 13% off for the holes of nine, which were mostly too light."}, "notes": ["A carrier's mass is the harmonic mean over directions.", "The distance to the next band is the least at one k-point, among the states within 0.1 eV of the edge.", "Coordinates of k are in the reciprocal axes of the conventional cell.", "The remaining notes are on the crystal's structure and ground state.", "In a wide-gap oxide of Ti, V, Nb, Ta, Mo or W, the gap in r²SCAN is typically 0 to 15% below the measured edge of absorption, by our tests."], "values": {"electron_mass_mₑ": 2.2, "electron_masses_by_direction_mₑ": {"in the ab plane": 1.7, "along c": 5.5}, "electron_density_of_states_mass_mₑ": 4.5, "effective_density_of_conduction_states_at_300_K_per_cm3": 2.4e+20, "conduction_bottom_at": "zone-boundary point k = (0.5, 0.5, 0)", "distance_to_the_next_conduction_band_eV": 1.05, "hole_mass_mₑ": 2.5, "hole_masses_by_direction_mₑ": {"in the ab plane": 1.9, "along c": 6.3}, "hole_density_of_states_mass_mₑ": 3.6, "effective_density_of_valence_states_at_300_K_per_cm3": 1.7e+20, "valence_top_at": "Γ", "distance_to_the_next_valence_band_eV": 0.24}, "structure": {"cell": {"a": 6.485, "c": 5.909}, "sites": [["Sc", "2a", 0, 0, 0], ["Ta", "2c", 0, 0.5, 0.25], ["Si", "2b", 0, 0, 0.5], ["Si", "2d", 0, 0.5, 0.75], ["O", "8i", 0.1928, 0, 0.6751], ["O", "8i", 0.3187, 0, 0.0613]], "relaxed_in": "r²SCAN", "starting_structure": "a calculated one from the Alexandria database"}, "ground_state": {"method": "r²SCAN", "program": "dft", "energy_above_hull_meV_per_atom": 35, "magnetic_order": "none"}, "run_times": {"this_property": ["r²SCAN single point with band energies, 2 runs (12 atoms, 72 k-points): 6 s (bands at 1 k-point) and 12 s (bands at 59 k-points) on 4 vCPUs (AMD EPYC).", "r²SCAN single point with band energies, 4 runs (12 atoms, 72 k-points): from 11 s (bands at 185 k-points) to 18 s (bands at 320 k-points) on 16 vCPUs (AMD EPYC), summing to 54 s.", "BoltzTraP2, band interpolation and Boltzmann transport (12 atoms, 4 bands, 485 irreducible k-points): 9 s on 4 vCPUs (AMD EPYC).", "Together these used 16 vCPU-minutes."]}}